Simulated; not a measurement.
{"formula": "Na4Dy3PuS8", "space_group": "R-3m", "property": "band gap", "method": {"name": "HSE06, without phonons or spin–orbit coupling", "program": "our DFT code", "known_error": "We have no test on such magnets, and in our tests on four magnetic dioxides of actinides HSE06 missed the measured gap by 0.3 eV on average."}, "notes": ["Whether the gap is direct is left open, since the calculated cell is nearly 4 copies of a smaller one, whose bands it folds together.", "Real 4f levels can lie within the gap, and absorb light below it.", "Spin–orbit coupling, which is left out, splits a partly filled f shell, and may change this gap markedly.", "The remaining notes are on the crystal's structure and ground state.", "Dy is calculated as trivalent, with its 4f electrons held in the core, so their moment and levels are left out. Its PAW file is pslibrary's, regenerated with an added f projector that was set by agreement with VASP.", "A partly filled 5f shell has several states in r²SCAN, and a calculation can end in one that is up to 0.1 eV per atom above the lowest, with another gap and another ranking of the magnetic orders.", "r²SCAN puts the filled 5f levels of plutonium too high and the empty ones too low, so the real gap may be much wider than r²SCAN's.", "The ground state's values with spin–orbit coupling are our DFT code's without it, plus the changes that VASP finds in r²SCAN, since our DFT code can't add it with our PAW files that hold 4f electrons in the core.", "r²SCAN can choose the wrong magnetic order, or give one to a crystal that really has none."], "caution": "The crystal's structure or ground state is in some doubt; see the notes after the results.", "structure": {"cell": {"a": 7.999, "c": 19.827}, "sites": [["Na", "3a", 0, 0, 0], ["Na", "9e", 0.5, 0, 0], ["Dy", "9d", 0.5, 0, 0.5], ["Pu", "3b", 0, 0, 0.5], ["S", "6c", 0, 0, 0.2427], ["S", "18h", 0.164, 0.836, 0.0903]], "relaxed_in": "r²SCAN", "starting_structure": "a calculated one from the Alexandria database"}, "values": {"band_gap_eV": 2.34, "gap_type": null, "least_direct_gap_eV": null, "band_gap_with_spin_orbit_eV": null}, "ground_state": {"method": "r²SCAN", "program": "our DFT code", "energy_above_hull_meV_per_atom": 1, "band_gap_eV": 0.95, "band_gap_with_spin_orbit_eV": 0.82, "magnetic_order_without_4f_moments": "ferromagnetic", "kind_of_order_is_decided_in_this_method": false}, "notes_on_the_results": {"notes": ["HSE06 with spin–orbit coupling isn't set up here for magnets. The change that the coupling makes in VASP's r²SCAN would leave a gap of 2.21 eV, but what it does to this partly filled shell there needn't hold in HSE06.", "The remaining notes are on the crystal's structure and ground state.", "The ground state's moments on plutonium are the spins alone, without the orbital moments that spin–orbit coupling brings. The real moments on plutonium, and their order, may be quite different, or they may vanish.", "The magnetic order is undecided, since the lowest states are too close to rank with confidence.", "The ground state's band edges weren't searched for again with spin–orbit coupling, so its gap with that may be too wide."]}, "run_times": {"this_property": ["Our DFT code, HSE06 single point with band energies, 2 runs (16 atoms, 3×3×3 k-mesh, bands at 10 k-points, spin-polarised): 11 to 14 min each on 16 vCPUs (Intel Xeon).", "Our DFT code, PBEsol+U single point, 2 runs (16 atoms, 2×2×2 k-mesh, spin-polarised): 6 to 12 s each on 4 vCPUs (AMD EPYC).", "Our DFT code, PBEsol+U search for the lowest filling of the orbitals (16 atoms, 2×2×2 k-mesh, spin-polarised, light settings): 24 s on 4 vCPUs (AMD EPYC).", "Together these used 6.7 vCPU-hours."]}}